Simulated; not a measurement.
{"material": "amorphous SiO₂/largely crystalline HfO₂ with an oxide layer of 75% Dy and 25% Al", "family": "dipole layers between amorphous silica and largely crystalline hafnia", "design": {"dopant": "Dy", "codopant": "Al", "share": 25}, "added_cations_1e14_per_cm2": {"Al": 1.81, "Dy": 5.44}, "method": "Learned potentials made this structure. NEP89 quenched the two films, and PET-MAD relaxed them, and then, with every mass set to 25 u, melted the middle of the stack at 5000 K, held it at 3200 K for 4.5 ps, cooled it to 1400 K in 9 ps and then to 100 K, and relaxed it. r²SCAN in our DFT code at 500 eV (PAW, Γ point, dipole correction) then relaxed it for up to 12 steps, towards 0.12 eV/Å. Atoms tagged 0 stayed where the potentials put them, and those tagged 2 moved as one body. The undoped stacks' and crystalline oxides' values were calculated beforehand in our DFT code, with the same PAW files. A threshold shift is the vacuum step of a blank, which is the same stack with a layer of HfO₂, less this stack's. The learned potential is poor for open 4f shells, so it melted Y in place of Dy, and only the DFT relaxation tells the two apart. There Dy is trivalent, with its 4f electrons held in the core, so their levels are left out of the gap.", "check_against_measurements": "This method missed its check: for six elements, differences between mean shifts were 0.32 V off, where 0.25 was allowed and predicting no change gives 0.44. That supports a large change's direction, and not its size. The other quantities are unchecked. Measured with Al alone, in other stacks: +40 mV for each 10¹⁴/cm² (Suarez-Segovia et al., IEEE Electron Device Letters), and +0.12 V for 0.56 nm of its oxide (Zheng et al., IEEE Transactions on Electron Devices, 2022). Measured with Dy alone, in other stacks: about −0.25 V from a 1 nm cap, of which an unknown share reached the interface (Van Elshocht et al., Journal of Vacuum Science and Technology B 27, 209, 2009).", "limits": "There is no silicon channel, gate metal or fixed charge, and the layer was put at the interface by hand. The potentials have no explicit long-range electrostatics. PET-MAD's energies favour large dipoles more than r²SCAN's do, so it probably exaggerates differences between layers. The slab's free faces can set its gap. The melt's height is fixed by an assumed volume for each oxide, which the added thickness mostly repeats.", "note": "This is one small glass. Its step scatters from glass to glass by 0.6 to 1.2 V, depending on the layer, so only the mean of many is a prediction. A state's shares are as our DFT code divides it among the atoms, and another division would give other shares.", "caution": "Some of these results are doubtful; see the notes after them.", "zero_of_the_shifts": "The blank only adds HfO₂ to HfO₂, which should shift nothing, yet its vacuum step lies 0.26 ± 0.05 V from that of the stack with no layer, for an unknown cause. So the zero of these shifts is unsure by about that much, and those from the blank were mostly more negative than the measured ones.", "threshold_shift_of_all_cells_V": {"mean": -0.287, "standard_error": 0.082, "cells": 128, "mean_from_the_stack_with_no_layer": -0.023}, "r2SCAN": {"vacuum_step_hafnia_less_silica_eV": -2.638, "slab_gap_eV": 3.325, "highest_filled_state_shares": {"O": 0.95, "Si": 0.04, "Hf": 0.0, "Dy": 0.0, "Al": 0.01}, "lowest_empty_state_shares": {"O": 0.44, "Si": 0.0, "Hf": 0.56, "Dy": 0.0, "Al": 0.0}, "threshold_shift_V": 0.963, "largest_force_left_eV_per_angstrom": 0.093, "dopants": {"Al": {"effective_coordination_number": 3.89, "oxygen_bond_angstrom": 1.774, "share_of_its_oxygens_on_Si": 0.62, "share_of_its_oxygens_on_Hf": 0.5}, "Dy": {"effective_coordination_number": 5.37, "oxygen_bond_angstrom": 2.276, "share_of_its_oxygens_on_Si": 0.45, "share_of_its_oxygens_on_Hf": 0.72}}, "Si_O_Si_bridges": 37, "oxygens_on_one_Si": 22, "O_O_bonds": 0}, "structure_from_the_learned_potentials": {"cell_angstrom": [10.5, 10.5, 29.0], "elements": "O O O Si O O O Si Si Si O O O O Si O O O O O O O O O O Si Si O O O Si Si O Si O O Si O O O Si Si Si O Si O O Si O O O O O O O O Si O Si O O Si Si O Si O Si Si O Si O O O Hf O O Hf O O Hf O O O Hf O O Hf Hf Hf O O Hf Hf O O O Hf Hf O O O O O O O Hf O Hf Hf Hf O O O O O O O Hf O O Hf O O Hf O Hf O O O Hf Hf O Hf O O O O O O O O Hf Hf O O O O O Dy Dy Al O Dy O Dy Dy Al O Dy O O O O O", "tags": "10011101101011011000001010011010111000100000101001110010001011000011011122122111111212222111221121222212211112121222111122112111111121211222212111111111111111111111", "positions_angstrom": [[7.35, 10.047, 12.126], [8.244, 7.063, 5.111], [1.873, 1.411, 6.93], [3.551, 5.442, 11.034], [3.358, 5.291, 12.62], [2.381, 6.308, 10.165], [1.326, 9.439, 7.199], [6.608, 6.127, 10.65], [9.682, 2.573, 9.562], [7.905, 9.722, 8.406], [7.457, 2.566, 12.478], [9.821, 8.393, 6.389], [7.124, 7.581, 11.155], [10.23, 10.177, 16.621], [4.308, 3.884, 6.319], [7.836, 0.677, 16.917], [4.994, 6.121, 10.612], [9.495, 9.501, 8.736], [7.973, 9.884, 5.195], [5.726, 4.216, 5.596], [7.394, 2.097, 5.463], [3.8, 10.243, 7.424], [6.13, 4.356, 14.118], [7.485, 3.846, 7.512], [7.324, 5.876, 9.219], [7.238, 3.66, 5.899], [0.405, 1.994, 6.679], [3.547, 3.962, 10.371], [7.147, 5.04, 11.716], [1.698, 5.361, 7.666], [4.077, 1.463, 12.736], [2.68, 9.256, 8.047], [6.005, 3.116, 9.714], [1.057, 1.797, 11.821], [8.474, 1.727, 10.3], [7.784, 0.582, 7.525], [1.443, 4.853, 6.135], [3.001, 4.612, 5.625], [3.34, 6.87, 15.764], [8.394, 4.509, 5.121], [8.338, 4.94, 8.37], [3.43, 1.327, 7.32], [1.965, 6.646, 8.605], [0.536, 7.417, 8.662], [6.582, 9.107, 11.106], [4.382, 4.26, 7.923], [9.276, 4.148, 9.428], [0.031, 8.687, 7.792], [7.431, 8.528, 7.368], [2.182, 9.501, 9.594], [2.631, 1.723, 12.026], [8.608, 4.463, 13.861], [0.649, 3.451, 6.042], [0.347, 5.81, 5.332], [6.882, 9.752, 9.63], [4.195, 2.248, 6.232], [9.213, 5.822, 5.647], [9.158, 5.789, 7.274], [2.066, 7.843, 16.006], [9.852, 1.128, 5.799], [4.813, 7.96, 13.787], [8.965, 0.185, 15.796], [8.248, 0.815, 5.972], [3.086, 7.684, 7.986], [8.273, 8.459, 5.952], [10.147, 2.132, 8.075], [4.134, 8.944, 12.738], [4.485, 3.298, 9.238], [3.798, 1.894, 8.792], [7.262, 4.085, 12.996], [0.461, 0.236, 11.838], [4.979, 9.071, 11.365], [9.314, 1.173, 21.613], [5.39, 10.009, 22.314], [3.98, 5.517, 18.84], [4.117, 2.867, 23.512], [5.59, 6.33, 22.002], [1.231, 4.71, 18.27], [7.2, 7.031, 20.95], [2.554, 4.67, 19.837], [8.501, 2.615, 19.094], [7.908, 9.119, 18.824], [2.604, 8.549, 12.433], [3.01, 7.892, 23.258], [0.198, 2.472, 13.025], [1.222, 4.543, 21.819], [5.484, 2.797, 21.971], [7.944, 1.13, 23.15], [0.552, 6.539, 21.801], [4.987, 1.049, 17.699], [3.694, 3.482, 16.837], [8.028, 4.31, 19.802], [2.77, 4.546, 23.121], [3.571, 9.847, 23.707], [9.204, 4.04, 21.407], [6.537, 5.325, 18.983], [0.152, 2.741, 22.078], [1.207, 9.954, 17.932], [6.189, 8.278, 22.803], [7.038, 6.117, 23.499], [3.976, 4.45, 21.476], [6.504, 4.515, 21.595], [5.219, 2.854, 19.698], [8.904, 9.651, 23.112], [1.316, 8.488, 22.349], [1.144, 8.919, 11.245], [5.532, 9.486, 16.15], [6.281, 9.93, 18.087], [7.522, 5.219, 15.667], [8.165, 7.752, 22.673], [9.052, 1.581, 14.88], [9.313, 2.8, 23.631], [2.87, 9.869, 19.16], [1.639, 2.876, 23.684], [1.74, 6.301, 23.563], [1.294, 0.884, 22.143], [9.647, 7.996, 21.24], [7.485, 7.218, 18.872], [8.719, 9.657, 14.568], [2.245, 1.108, 17.3], [10.401, 9.98, 21.55], [4.044, 7.92, 21.6], [0.631, 7.349, 15.403], [3.916, 1.133, 19.383], [6.328, 0.187, 23.889], [5.277, 4.118, 17.926], [1.657, 7.85, 17.688], [0.212, 10.108, 19.613], [5.324, 10.073, 19.913], [1.696, 3.039, 17.251], [5.417, 7.555, 15.601], [1.584, 3.664, 15.297], [8.076, 4.443, 22.997], [1.909, 6.556, 20.29], [6.607, 1.068, 21.585], [9.178, 5.838, 19.304], [9.588, 4.972, 15.943], [6.838, 2.882, 23.48], [9.468, 6.176, 23.009], [3.994, 1.07, 21.636], [4.195, 6.158, 23.521], [10.17, 3.335, 14.85], [2.869, 1.266, 23.282], [7.173, 3.534, 16.935], [7.201, 6.988, 14.688], [2.461, 9.407, 15.899], [0.55, 2.465, 10.448], [5.234, 1.528, 11.665], [3.934, 0.556, 15.772], [10.369, 6.27, 17.467], [6.731, 2.084, 10.884], [5.545, 5.558, 16.337], [3.583, 7.834, 19.292], [10.16, 2.606, 16.863], [8.884, 0.776, 12.771], [3.833, 4.494, 14.612], [8.433, 2.331, 17.403], [4.057, 10.444, 13.444], [9.314, 7.646, 14.051], [2.39, 2.652, 19.476], [8.173, 6.753, 17.052], [4.101, 2.29, 14.148], [5.6, 7.912, 18.172], [10.175, 8.016, 12.165]]}, "structure_after_r2SCAN": {"cell_angstrom": [10.5, 10.5, 29.0], "elements": "O O O Si O O O Si Si Si O O O O Si O O O O O O O O O O Si Si O O O Si Si O Si O O Si O O O Si Si Si O Si O O Si O O O O O O O O Si O Si O O Si Si O Si O Si Si O Si O O O Hf O O Hf O O Hf O O O Hf O O Hf Hf Hf O O Hf Hf O O O Hf Hf O O O O O O O Hf O Hf Hf Hf O O O O O O O Hf O O Hf O O Hf O Hf O O O Hf Hf O Hf O O O O O O O O Hf Hf O O O O O Dy Dy Al O Dy O Dy Dy Al O Dy O O O O O", "tags": "10011101101011011000001010011010111000100000101001110010001011000011011122122111111212222111221121222212211112121222111122112111111121211222212111111111111111111111", "positions_angstrom": [[7.581, 10.081, 12.192], [8.244, 7.063, 5.111], [1.873, 1.411, 6.93], [3.667, 5.53, 10.952], [3.511, 5.521, 12.545], [2.431, 6.28, 10.129], [1.326, 9.439, 7.199], [6.667, 6.238, 10.592], [9.797, 2.647, 9.551], [7.905, 9.722, 8.406], [7.555, 2.696, 12.48], [9.821, 8.393, 6.389], [7.216, 7.659, 11.128], [10.756, 10.706, 16.528], [4.308, 3.884, 6.319], [8.362, 1.219, 16.838], [5.06, 6.259, 10.492], [9.495, 9.501, 8.736], [7.973, 9.884, 5.195], [5.726, 4.216, 5.596], [7.394, 2.097, 5.463], [3.8, 10.243, 7.424], [6.416, 4.64, 14.139], [7.485, 3.846, 7.512], [7.364, 5.938, 9.175], [7.238, 3.66, 5.899], [0.405, 1.994, 6.679], [3.725, 3.995, 10.418], [7.157, 5.096, 11.634], [1.698, 5.361, 7.666], [4.29, 1.686, 12.654], [2.68, 9.256, 8.047], [6.1, 3.116, 9.6], [1.288, 2.05, 11.74], [8.638, 1.808, 10.373], [7.784, 0.582, 7.525], [1.443, 4.853, 6.135], [3.001, 4.612, 5.625], [3.848, 7.301, 15.907], [8.394, 4.509, 5.121], [8.338, 4.94, 8.37], [3.43, 1.327, 7.32], [1.965, 6.646, 8.605], [0.536, 7.417, 8.662], [6.744, 9.206, 11.16], [4.382, 4.26, 7.923], [9.303, 4.189, 9.431], [0.031, 8.687, 7.792], [7.431, 8.528, 7.368], [2.233, 9.549, 9.601], [2.853, 1.812, 11.91], [8.828, 4.607, 13.715], [0.649, 3.451, 6.042], [0.347, 5.81, 5.332], [6.964, 9.852, 9.678], [4.195, 2.248, 6.232], [9.213, 5.822, 5.647], [9.158, 5.789, 7.274], [2.602, 8.314, 16.033], [9.852, 1.128, 5.799], [5.082, 8.242, 13.829], [9.466, 0.661, 15.72], [8.248, 0.815, 5.972], [3.086, 7.684, 7.986], [8.273, 8.459, 5.952], [10.147, 2.132, 8.075], [4.345, 9.211, 12.806], [4.55, 3.283, 9.216], [3.798, 1.894, 8.792], [7.437, 4.234, 12.948], [0.613, 0.527, 11.9], [5.14, 9.248, 11.41], [9.952, 1.745, 21.479], [6.029, 10.582, 22.18], [4.533, 6.016, 18.692], [4.755, 3.439, 23.377], [6.228, 6.903, 21.867], [1.77, 5.2, 18.18], [7.824, 7.609, 20.794], [3.131, 5.179, 19.707], [9.094, 3.131, 18.997], [8.481, 9.608, 18.579], [2.794, 8.859, 12.56], [3.648, 8.465, 23.123], [0.612, 2.947, 12.887], [1.86, 5.115, 21.684], [6.122, 3.369, 21.837], [8.582, 1.703, 23.015], [1.191, 7.112, 21.667], [5.543, 1.606, 17.583], [4.201, 3.981, 16.706], [8.601, 4.832, 19.674], [3.408, 5.118, 22.986], [4.209, 10.42, 23.572], [9.832, 4.607, 21.263], [7.081, 5.842, 18.887], [0.79, 3.314, 21.944], [1.763, 10.471, 17.801], [6.828, 8.851, 22.668], [7.677, 6.69, 23.364], [4.614, 5.022, 21.341], [7.143, 5.088, 21.46], [5.844, 3.387, 19.6], [9.542, 10.224, 22.977], [1.954, 9.06, 22.214], [1.34, 9.208, 11.35], [6.056, 9.998, 16.025], [6.836, 10.453, 17.929], [7.939, 5.622, 15.442], [8.803, 8.324, 22.538], [9.565, 1.983, 14.735], [9.951, 3.372, 23.496], [3.495, 10.42, 18.947], [2.277, 3.448, 23.549], [2.379, 6.874, 23.428], [1.932, 1.456, 22.008], [10.288, 8.564, 21.104], [8.06, 7.709, 18.68], [9.097, 10.043, 14.616], [2.687, 1.642, 17.073], [11.04, 10.553, 21.415], [4.682, 8.492, 21.465], [1.201, 7.856, 15.362], [4.543, 1.662, 19.304], [6.966, 0.76, 23.754], [5.815, 4.634, 17.796], [2.109, 8.34, 17.676], [0.833, 10.716, 19.503], [5.946, 10.614, 19.803], [2.214, 3.563, 17.084], [5.884, 8.017, 15.597], [2.032, 4.201, 15.166], [8.714, 5.016, 22.862], [2.557, 7.092, 20.184], [7.245, 1.641, 21.45], [9.732, 6.343, 19.107], [10.085, 5.702, 15.381], [7.476, 3.455, 23.345], [10.107, 6.748, 22.874], [4.632, 1.643, 21.501], [4.833, 6.731, 23.386], [10.604, 3.812, 14.632], [3.508, 1.839, 23.148], [7.732, 4.06, 16.86], [7.584, 7.39, 14.56], [3.03, 9.861, 15.916], [0.728, 2.592, 10.333], [5.433, 1.611, 11.582], [4.432, 1.054, 15.689], [10.897, 6.663, 17.217], [6.888, 2.22, 10.83], [6.09, 6.051, 16.3], [4.138, 8.355, 19.155], [10.6, 3.283, 16.684], [9.034, 0.978, 12.724], [4.156, 4.883, 14.483], [8.966, 2.854, 17.314], [4.327, 10.729, 13.475], [9.758, 7.992, 14.197], [2.996, 3.15, 19.369], [8.741, 7.217, 16.859], [4.361, 2.648, 13.973], [6.15, 8.417, 18.021], [10.42, 8.249, 12.217]]}, "notes_on_the_results": {"known_limit": "Where our DFT code holds a lanthanide's 4f shell in the core, it uses pslibrary's PAW files with an added f projector. That projector was set by agreement with VASP, so a repeat in VASP isn't wholly independent. "}, "run_times": ["melt and quench of 2 cells with the learned potential PET-MAD, 64 runs (164 atoms): 2,226 to 5,604 s each on 4 vCPUs (AMD EPYC, Intel Xeon).", "r²SCAN relaxation in our DFT code, 128 runs (164 atoms): 126 to 999 s each on 16 vCPUs (AMD EPYC, Intel Xeon).", "HSE06 single point in our DFT code, 4 runs (164 atoms): 630 to 1,630 s each on 16 vCPUs (AMD EPYC, Intel Xeon)."]}